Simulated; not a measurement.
{"material": "GaN with Sc on 25% of the cation sites, with the dopants in quasi-random arrangement 3, stress-free", "wanted": "its permittivity, stiffness and piezoelectric constants", "series": ["GaN with 12 Sc on cation sites, in a cell of 48 formula units, stress-free: the dopants' arrangement changes", "GaN with n Sc on cation sites, in a cell of 48 formula units, with the dopants in quasi-random arrangement 3, stress-free: the number n changes"], "method": "Plane-wave PAW DFT in our DFT code, at 0 K, in a neutral periodic cell of 48 formula units, Ga36Sc12N48, with a smooth cutoff centred at 570 eV (510 in HSE06). Structures were searched with the learned potential PET-MAD, and relaxed on the forces of r²SCAN+rVV10. The cations are in one fixed quasi-random arrangement. The cell's a and c are relaxed, and it keeps its hexagonal shape. Values in r²SCAN, PBEsol, LDA and HSE06 are each relaxed again in that functional, on its own lattice. Gaps are between the last filled and the first empty level on four k-points that include Γ, after a search for lower electronic states. Optical permittivities and Born charges are by perturbation theory, on k-points that our DFT code refines. The ions' harmonic response, the stiffness and the Berry phases are by finite differences on a shifted 2×2×2 k-mesh, and in HSE06 on those four points.", "definitions": "Permittivities are relative and at fixed strain, stiffnesses are at fixed field, and piezoelectric constants are the proper ones. All are those of one domain, with no part from moving walls, hopping defects or a change of phase. Axis 3 is c, from a cation to the anion that it bonds along c, and the tensors are averaged about it. d33f = e33/C33 and e31f = e31 − e33·C13/C33 are a clamped film's, kt² = e33²/(e33² + ε₀·ε33·C33), and the sound speed is the longitudinal one at open circuit. The effective polar frequency is that at which one vibration with all the Born charges' strength would give the ions' part of the permittivity. The shifts are means along axis 3, for a field or a strain along it, and linearity is tested only there. Coordinations are Hoppe's effective ones.", "known_errors": ["Mean errors of r²SCAN+rVV10 against measurements at room temperature, with marks that were set beforehand: undoped wurtzites' stiffness, 5% on 15 values (mark 10%); undoped wurtzites' piezoelectric constants, 17% on 6 values (mark 20%); undoped wurtzites' static permittivity, 8% on 5 values (mark 15%); d33 in wurtzite alloys other than AlScN, 57% on 4 values (mark 30%), which misses; their gain in d33, 37% on 6 changes with doping (mark 50%); wurtzites' optical permittivity, 12% on 11 values (mark 10%) and 37% on 5 changes with doping (mark 50%), which misses.", "For GaN alone, the sizes were off by these amounts: static permittivity +0 to +1% (2 values); stiffness −2 to +5% (5 values); optical permittivity +1% (1 value).", "Most alloys' measured values are films' or resonators', and laboratories differ by up to about half, so that error may not all be the method's. Strained films, GaN's piezoelectric constants and hosts other than AlN, GaN and ZnO weren't checked against measurements.", "Against denser k-meshes, in three alloys, the semilocal permittivities, stiffnesses and e33 moved by 0.2% at most, and the shears' e by under 2%.", "In 8 polar cells VASP, along our DFT code's patterns of shifts, differed on average by 12.6% in the ions' part of ε33, 1.2% in e33 and 0.3% in C33.", "In 12 nitride alloys, the standard deviation between two or three quasi-random arrangements was 0 to 8% in e33, 1 to 12% in d33f and 0 to 5% in ε33."], "phases": {"wurtzite": {"static_permittivity_33": {"r²SCAN+rVV10": 12.32, "r²SCAN": 12.38, "PBEsol": 13.02, "LDA": 12.61, "HSE06": 11.96}, "static_permittivity_11": {"r²SCAN+rVV10": 10.42, "r²SCAN": 10.49, "PBEsol": 11.02, "LDA": 10.69, "HSE06": 10.08}, "optical_permittivity_33": {"r²SCAN+rVV10": 5.85, "r²SCAN": 5.83, "PBEsol": 6.37, "LDA": 6.24, "HSE06": 5.46}, "optical_permittivity_11": {"r²SCAN+rVV10": 5.69, "r²SCAN": 5.67, "PBEsol": 6.17, "LDA": 6.06, "HSE06": 5.31}, "e33_C_per_m2": {"r²SCAN+rVV10": 1.45, "r²SCAN": 1.36, "PBEsol": 1.4, "LDA": 1.5, "HSE06": 1.39}, "e31_C_per_m2": {"r²SCAN+rVV10": -0.52, "r²SCAN": -0.48, "PBEsol": -0.5, "LDA": -0.54, "HSE06": -0.49}, "e15_C_per_m2": {"r²SCAN+rVV10": -0.27, "r²SCAN": -0.25, "PBEsol": -0.26, "LDA": -0.29, "HSE06": -0.25}, "d33_pm_per_V": {"r²SCAN+rVV10": 8.6, "r²SCAN": 7.9, "PBEsol": 8.8, "LDA": 9.1, "HSE06": 7.9}, "d31_pm_per_V": {"r²SCAN+rVV10": -3.5, "r²SCAN": -3.2, "PBEsol": -3.6, "LDA": -3.8, "HSE06": -3.2}, "d15_pm_per_V": {"r²SCAN+rVV10": -3.4, "r²SCAN": -3.0, "PBEsol": -3.5, "LDA": -3.7, "HSE06": -3.0}, "d33f_pm_per_V": {"r²SCAN+rVV10": 5.43, "r²SCAN": 5.09, "PBEsol": 5.5, "LDA": 5.59, "HSE06": 5.13}, "e31f_C_per_m2": {"r²SCAN+rVV10": -1.17, "r²SCAN": -1.07, "PBEsol": -1.14, "LDA": -1.24, "HSE06": -1.09}, "thickness_coupling_kt2_percent": {"r²SCAN+rVV10": 6.7, "r²SCAN": 5.9, "PBEsol": 6.3, "LDA": 7.0, "HSE06": 6.3}, "C33_GPa": {"r²SCAN+rVV10": 268, "r²SCAN": 268, "PBEsol": 255, "LDA": 268, "HSE06": 272}, "C11_GPa": {"r²SCAN+rVV10": 300, "r²SCAN": 298, "PBEsol": 284, "LDA": 301, "HSE06": 305}, "C12_GPa": {"r²SCAN+rVV10": 142, "r²SCAN": 137, "PBEsol": 135, "LDA": 145, "HSE06": 138}, "C13_GPa": {"r²SCAN+rVV10": 121, "r²SCAN": 117, "PBEsol": 116, "LDA": 125, "HSE06": 118}, "C44_GPa": {"r²SCAN+rVV10": 80, "r²SCAN": 81, "PBEsol": 75, "LDA": 78, "HSE06": 84}, "sound_speed_along_c_km_per_s": {"r²SCAN+rVV10": 7.32, "r²SCAN": 7.32, "PBEsol": 7.13, "LDA": 7.24, "HSE06": 7.38}, "gap_eV": {"r²SCAN+rVV10": 2.74, "r²SCAN": 2.74, "PBEsol": 2.3, "LDA": 2.51, "HSE06": 3.54}, "lattice_constants_A": {"r²SCAN+rVV10": [3.266, 5.198], "r²SCAN": [3.273, 5.211], "PBEsol": [3.268, 5.203], "LDA": [3.238, 5.155], "HSE06": [3.273, 5.205]}, "what_explains_them_in_r²SCAN+rVV10": {"c_over_a": 1.591, "mean_u": 0.383, "least_and_most_buckling_of_a_column_A": [0.49, 0.66], "volume_per_cation_site_A3": 24.01, "density_g_per_cm3": 5.362, "by_element": {"Ga": {"coordination": 4.0, "bond_A": 1.957, "bader_charge_e": 1.65, "born_charge_11_33_e": [2.69, 2.8], "shift_against_N_pm_per_MV_per_cm": 0.26, "shift_against_N_pm_per_percent_of_strain": 0.77}, "Sc": {"coordination": 4.0, "bond_A": 2.068, "bader_charge_e": 1.89, "born_charge_11_33_e": [3.03, 3.26], "shift_against_N_pm_per_MV_per_cm": 0.38, "shift_against_N_pm_per_percent_of_strain": 2.39}, "N": {"coordination": 3.9, "bond_A": 1.979, "bader_charge_e": -1.71, "born_charge_11_33_e": [-2.77, -2.92]}}, "largest_shear_stress_that_the_held_shape_leaves_GPa": 0.2, "effective_polar_frequency_11_33_per_cm": [543, 489], "ions'_part_of_the_permittivity_33": {"linear": 6.47, "between fields of ±1 MV/cm": 6.47}, "with_the_ions_clamped": {"e33_C_per_m2": -0.89, "C33_GPa": 383}, "ions'_part_of_e33_C_per_m2": {"linear": 2.34, "between strains of ±0.5%": 2.34}}}}, "changes": {"from": "GaN with Sc on 25% of the cation sites, stress-free", "the wurtzite phase's static permittivity along c": {"r²SCAN+rVV10": -0.18, "r²SCAN": -0.19, "PBEsol": -0.19, "LDA": -0.21, "HSE06": -0.17, "methods_agree_on_the_sign": "yes"}, "the wurtzite phase's e33, in C/m²": {"r²SCAN+rVV10": -0.07, "r²SCAN": -0.07, "PBEsol": -0.08, "LDA": -0.08, "HSE06": -0.06, "methods_agree_on_the_sign": "yes"}, "the wurtzite phase's d33 with its plane clamped, in pm/V": {"r²SCAN+rVV10": -0.21, "r²SCAN": -0.21, "PBEsol": -0.28, "LDA": -0.28, "HSE06": -0.2, "methods_agree_on_the_sign": "yes"}, "the wurtzite phase's thickness coupling kt², in %": {"r²SCAN+rVV10": -0.5, "r²SCAN": -0.5, "PBEsol": -0.5, "LDA": -0.5, "HSE06": -0.4, "methods_agree_on_the_sign": "yes"}, "the wurtzite phase's C33, in GPa": {"r²SCAN+rVV10": -1, "r²SCAN": -2, "PBEsol": -1, "LDA": -1, "HSE06": -1, "methods_agree_on_the_sign": "too close to tell"}}, "r²SCAN+rVV10_structure_of_the_wurtzite_phase": {"cell_A": [[9.799, 0.0, 0.0], [0.0, 11.315, 0.0], [0.0, 0.0, 10.396]], "fractional_positions": {"Ga": "0.0007 0.0044 0.9997; 0.1646 0.2484 0.0003; 0.9998 0.1659 0.2509; 0.1675 0.4076 0.2509; 0.9994 0.0030 0.5010; 0.1660 0.2521 0.5014; 0.0009 0.1668 0.7508; 0.1664 0.4141 0.7513; 0.0033 0.4925 0.9984; 0.0022 0.4967 0.5042; 0.1639 0.7470 0.5108; 0.9955 0.6624 0.7536; 0.1670 0.9231 0.7531; 0.3336 0.0093 0.0020; 0.4959 0.2529 0.9993; 0.3343 0.1737 0.2494; 0.4971 0.4166 0.2521; 0.4994 0.2544 0.5029; 0.3327 0.1689 0.7530; 0.4957 0.4148 0.7496; 0.3287 0.4894 0.0004; 0.5055 0.9197 0.2521; 0.3294 0.4962 0.5018; 0.3346 0.6608 0.7519; 0.4966 0.9194 0.7513; 0.8378 0.2491 0.9982; 0.6706 0.0070 0.5069; 0.8358 0.2496 0.5053; 0.6664 0.1713 0.7506; 0.8366 0.4142 0.7507; 0.8359 0.7506 0.0021; 0.6646 0.6663 0.2517; 0.8298 0.9201 0.2501; 0.6672 0.4955 0.5057; 0.6694 0.6687 0.7517; 0.8390 0.9154 0.7509", "Sc": "0.1647 0.7502 0.9807; 0.0029 0.6632 0.2445; 0.1656 0.9200 0.2433; 0.3328 0.0054 0.4961; 0.4996 0.7523 0.9982; 0.3306 0.6598 0.2487; 0.5002 0.7487 0.4987; 0.6705 0.0016 0.9884; 0.6649 0.1649 0.2502; 0.8326 0.4154 0.2499; 0.6652 0.4986 0.9895; 0.8367 0.7520 0.4957", "N": "0.9893 0.0048 0.1870; 0.1649 0.2444 0.1891; 0.0019 0.1682 0.4410; 0.1648 0.4141 0.4405; 0.0007 0.0017 0.6898; 0.1664 0.2493 0.6902; 0.0003 0.1667 0.9382; 0.1652 0.4111 0.9382; 0.0099 0.4906 0.1852; 0.1685 0.7512 0.1780; 0.0087 0.6593 0.4456; 0.1579 0.9100 0.4449; 0.0015 0.4981 0.6926; 0.1655 0.7507 0.7052; 0.9894 0.6559 0.9421; 0.1686 0.9319 0.9422; 0.3449 0.0089 0.1931; 0.4944 0.2561 0.1870; 0.3334 0.1804 0.4373; 0.4995 0.4182 0.4428; 0.3327 0.0034 0.6952; 0.4985 0.2500 0.6909; 0.3318 0.1712 0.9408; 0.4886 0.4116 0.9348; 0.3299 0.4855 0.1881; 0.5030 0.7542 0.2017; 0.3229 0.6614 0.4494; 0.5117 0.9243 0.4407; 0.3310 0.4970 0.6895; 0.4994 0.7503 0.7013; 0.3355 0.6512 0.9398; 0.4889 0.9247 0.9368; 0.6669 0.9937 0.1867; 0.8399 0.2450 0.1855; 0.6669 0.1719 0.4516; 0.8345 0.4145 0.4513; 0.6687 0.0008 0.6987; 0.8352 0.2490 0.6929; 0.6660 0.1794 0.9392; 0.8430 0.4102 0.9388; 0.6563 0.5039 0.1894; 0.8261 0.7539 0.1933; 0.6694 0.6552 0.4397; 0.8329 0.9302 0.4391; 0.6662 0.4991 0.6975; 0.8349 0.7500 0.6946; 0.6755 0.6738 0.9374; 0.8488 0.9114 0.9370"}}, "run_times": ["one phase's search with PET-MAD, and its r²SCAN+rVV10 relaxations in our DFT code (96 atoms): 146 s on 4 vCPUs (AMD EPYC).", "one phase's search with PET-MAD, and its r²SCAN+rVV10 relaxations in our DFT code (96 atoms): 172 s on 8 vCPUs (AMD EPYC).", "r²SCAN+rVV10 relaxations and responses to fields and strains, for 1 phase, in our DFT code (96 atoms): 125 s on one H200.", "the phases relaxed again in r²SCAN, in our DFT code, with steps from PET-MAD (96 atoms): 65 s on 4 vCPUs (AMD EPYC).", "r²SCAN relaxations and responses to fields and strains, for 1 phase, in our DFT code (96 atoms): 79 s on one H200.", "the phases relaxed again in PBEsol, in our DFT code, with steps from PET-MAD (96 atoms): 36 s on 4 vCPUs (AMD EPYC).", "PBEsol relaxations and responses to fields and strains, for 1 phase, in our DFT code (96 atoms): 105 s on one H200.", "the phases relaxed again in LDA, in our DFT code, with steps from PET-MAD (96 atoms): 48 s on 4 vCPUs (AMD EPYC).", "LDA relaxations and responses to fields and strains, for 1 phase, in our DFT code (96 atoms): 65 s on one H100.", "HSE06 relaxations and responses to fields and strains, for 1 phase, in our DFT code (96 atoms): 227 s on one H100."]}